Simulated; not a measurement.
{"material": "amorphous SiO₂/largely crystalline HfO₂ with an oxide layer of 50% Ce and 50% Mg", "family": "dipole layers between amorphous silica and largely crystalline hafnia", "design": {"dopant": "Ce", "codopant": "Mg", "share": 50}, "added_cations_1e14_per_cm2": {"Ce": 3.63, "Mg": 3.63}, "method": "Learned potentials made this structure. NEP89 quenched the two films, and PET-MAD relaxed them, and then, with every mass set to 25 u, melted the middle of the stack at 5000 K, held it at 3200 K for 4.5 ps, cooled it to 1400 K in 9 ps and then to 100 K, and relaxed it. r²SCAN at 500 eV (PAW, Γ point, dipole correction) then relaxed it for up to 12 steps, towards 0.12 eV/Å. Atoms tagged 0 stayed where the potentials put them, and those tagged 2 moved as one body. The undoped stacks' and crystalline oxides' values were calculated beforehand in the DFT code, with the same PAW files. A threshold shift is the vacuum step of a blank, which is the same stack with a layer of HfO₂, less this stack's.", "check_against_measurements": "This method missed its check: for six elements, differences between mean shifts were 0.32 V off, where 0.25 was allowed and predicting no change gives 0.44. That supports a large change's direction, and not its size. The other quantities are unchecked. No measured shift was compared for Ce.", "limits": "There is no silicon channel, gate metal or fixed charge, and the layer was put at the interface by hand. The potentials have no explicit long-range electrostatics. PET-MAD's energies favour large dipoles more than r²SCAN's do, so it probably exaggerates differences between layers. The slab's free faces can set its gap. The melt's height is fixed by an assumed volume for each oxide, which the added thickness mostly repeats.", "note": "This is one small glass. Its step scatters from glass to glass by 0.6 to 1.2 V, depending on the layer, so only the mean of many is a prediction. A state's shares are as the DFT code divides it among the atoms, and another division would give other shares.", "zero_of_the_shifts": "The blank only adds HfO₂ to HfO₂, which should shift nothing, yet its vacuum step lies 0.26 ± 0.05 V from that of the stack with no layer, for an unknown cause. So the zero of these shifts is unsure by about that much, and those from the blank were mostly more negative than the measured ones.", "threshold_shift_of_all_cells_V": {"mean": -0.422, "standard_error": 0.064, "cells": 125, "mean_from_the_stack_with_no_layer": -0.147}, "r2SCAN": {"vacuum_step_hafnia_less_silica_eV": -1.029, "slab_gap_eV": 1.135, "highest_filled_state_shares": {"O": 0.95, "Si": 0.04, "Hf": 0.0, "Mg": 0.01, "Ce": 0.0}, "lowest_empty_state_shares": {"O": 0.03, "Si": 0.0, "Hf": 0.0, "Mg": 0.0, "Ce": 0.97}, "threshold_shift_V": -0.876, "largest_force_left_eV_per_angstrom": 0.09, "dopants": {"Ce": {"effective_coordination_number": 4.66, "oxygen_bond_angstrom": 2.235, "share_of_its_oxygens_on_Si": 0.52, "share_of_its_oxygens_on_Hf": 0.57}, "Mg": {"effective_coordination_number": 4.06, "oxygen_bond_angstrom": 2.021, "share_of_its_oxygens_on_Si": 0.67, "share_of_its_oxygens_on_Hf": 0.33}}, "Si_O_Si_bridges": 39, "oxygens_on_one_Si": 18, "O_O_bonds": 0}, "structure_from_the_learned_potentials": {"cell_angstrom": [10.5, 10.5, 29.0], "elements": "O O O O O Si O Si O O O O Si O Si O Si O Si O O O O Si O Si Si Si O Si O O O Si O Si Si O Si Si O O Si O O Si O Si O O O O O O O Si Si O O O O Si O O O O O O Si O O Si O Hf O O O O Hf Hf O O Hf O O Hf O O Hf O Hf O O O O O Hf O Hf O O O O O O O Hf O O O Hf Hf Hf O O Hf O Hf Hf O O O Hf Hf Hf O O O O O O Hf Hf Hf O O Hf O O O O O O Hf O O Mg Ce O O Ce O Mg O O Ce O Mg O O O Ce O Mg", "tags": "00010111010101100110000000010110111000000010110111001100010111111011110112222121121122112121222212112222122121122112121222111122211211121111121211111111111111111111", "positions_angstrom": [[1.98, 3.914, 7.999], [7.871, 2.614, 8.117], [5.545, 5.747, 6.621], [4.347, 8.123, 10.128], [4.013, 0.08, 6.041], [4.39, 0.331, 12.26], [3.846, 6.866, 12.306], [3.392, 4.212, 9.568], [9.98, 6.447, 5.24], [6.883, 9.062, 10.29], [4.756, 4.007, 8.389], [5.931, 0.376, 12.702], [0.583, 4.335, 8.729], [8.578, 0.048, 13.108], [3.359, 8.131, 11.448], [0.914, 9.46, 8.979], [7.845, 2.907, 6.502], [3.198, 2.691, 10.054], [0.368, 8.618, 10.322], [8.814, 4.104, 5.981], [8.344, 1.584, 5.667], [6.611, 7.559, 8.298], [1.002, 4.284, 5.586], [5.262, 9.753, 6.657], [1.362, 9.98, 6.465], [8.335, 0.04, 6.189], [10.143, 5.045, 6.08], [10.063, 9.948, 12.796], [5.351, 8.254, 6.034], [1.463, 4.624, 14.606], [10.063, 9.784, 11.181], [2.798, 0.661, 8.293], [10.031, 3.032, 12.225], [0.274, 7.705, 14.624], [6.415, 6.37, 11.338], [9.176, 7.733, 5.878], [5.084, 4.227, 6.819], [10.095, 8.07, 7.175], [2.203, 3.553, 6.411], [0.196, 9.522, 7.53], [6.27, 3.27, 6.251], [4.989, 9.603, 8.244], [5.712, 4.687, 14.774], [9.394, 0.018, 7.444], [9.78, 7.474, 10.108], [3.008, 1.089, 9.829], [2.123, 1.965, 6.106], [5.03, 5.8, 11.879], [1.531, 8.559, 15.182], [10.257, 8.39, 13.264], [6.756, 10.362, 6.528], [8.835, 9.25, 5.26], [3.6, 9.394, 12.494], [8.688, 6.11, 17.635], [10.26, 2.956, 8.902], [2.582, 0.539, 6.694], [6.294, 7.138, 6.751], [1.794, 8.156, 11.02], [7.734, 7.048, 6.07], [5.202, 4.945, 13.269], [8.379, 1.667, 10.606], [8.508, 2.973, 11.778], [2.502, 4.436, 15.853], [4.246, 4.941, 10.705], [1.707, 0.873, 10.74], [10.331, 5.324, 7.682], [4.319, 0.491, 10.604], [1.649, 4.804, 9.963], [8.72, 2.788, 9.434], [9.433, 7.675, 15.578], [3.7, 4.014, 6.003], [5.679, 8.607, 9.331], [0.888, 6.349, 17.454], [1.786, 7.363, 22.233], [5.283, 0.68, 23.76], [0.035, 0.993, 21.934], [5.282, 3.487, 23.698], [5.405, 2.296, 20.109], [8.786, 2.113, 22.228], [7.175, 3.461, 19.739], [6.572, 8.039, 17.684], [1.783, 0.68, 23.756], [3.553, 8.404, 19.564], [0.102, 8.893, 17.815], [5.287, 8.74, 23.707], [5.287, 7.364, 22.237], [5.282, 9.87, 19.234], [1.817, 1.518, 15.658], [3.536, 10.029, 23.332], [1.69, 7.76, 20.01], [0.037, 10.031, 23.33], [3.021, 2.932, 17.957], [3.535, 0.994, 21.94], [8.786, 5.928, 23.758], [5.281, 5.926, 23.76], [7.04, 8.772, 21.755], [5.452, 6.263, 17.779], [0.035, 6.246, 21.938], [8.685, 9.197, 16.779], [9.481, 0.199, 15.849], [1.784, 5.927, 23.754], [3.535, 6.247, 21.938], [1.782, 3.487, 23.693], [7.035, 6.248, 21.945], [3.614, 6.038, 18.492], [3.529, 3.517, 21.743], [0.033, 4.776, 23.323], [6.33, 4.673, 18.468], [0.035, 8.767, 21.752], [8.774, 7.544, 20.097], [10.023, 6.223, 19.11], [3.531, 4.777, 23.324], [5.284, 2.112, 22.231], [8.695, 2.114, 20.082], [3.706, 8.434, 17.498], [7.037, 10.03, 23.336], [8.359, 9.863, 18.702], [1.784, 2.112, 22.224], [5.133, 9.865, 17.053], [1.789, 8.738, 23.702], [8.784, 3.488, 23.697], [0.03, 3.518, 21.74], [10.493, 3.058, 19.516], [10.455, 1.943, 16.331], [2.16, 4.852, 17.883], [6.892, 10.088, 16.053], [7.033, 3.521, 21.745], [7.036, 0.998, 21.947], [8.787, 8.739, 23.71], [1.058, 4.846, 19.586], [0.039, 3.679, 17.544], [7.034, 4.778, 23.329], [6.98, 8.747, 19.609], [3.637, 1.56, 19.366], [4.726, 1.27, 17.614], [8.79, 0.681, 23.758], [3.684, 2.163, 16.076], [1.756, 2.116, 20.161], [5.353, 7.396, 20.055], [0.097, 1.264, 18.295], [8.929, 4.585, 19.719], [3.544, 8.77, 21.75], [0.742, 0.394, 13.36], [8.787, 7.366, 22.238], [5.147, 5.722, 15.929], [8.36, 4.02, 10.466], [1.759, 8.066, 17.031], [7.363, 1.343, 14.597], [2.164, 4.157, 13.252], [5.295, 3.126, 15.211], [0.271, 9.964, 19.546], [7.454, 2.792, 12.932], [2.359, 10.312, 14.425], [0.181, 3.648, 14.938], [0.67, 6.093, 14.509], [9.1, 5.065, 15.93], [3.423, 1.347, 13.094], [7.452, 0.01, 11.445], [7.328, 4.949, 14.858], [2.628, 10.25, 19.317], [4.056, 0.153, 15.527], [1.549, 2.345, 12.291], [8.486, 2.616, 15.89], [7.894, 7.201, 10.427]]}, "structure_after_r2SCAN": {"cell_angstrom": [10.5, 10.5, 29.0], "elements": "O O O O O Si O Si O O O O Si O Si O Si O Si O O O O Si O Si Si Si O Si O O O Si O Si Si O Si Si O O Si O O Si O Si O O O O O O O Si Si O O O O Si O O O O O O Si O O Si O Hf O O O O Hf Hf O O Hf O O Hf O O Hf O Hf O O O O O Hf O Hf O O O O O O O Hf O O O Hf Hf Hf O O Hf O Hf Hf O O O Hf Hf Hf O O O O O O Hf Hf Hf O O Hf O O O O O O Hf O O Mg Ce O O Ce O Mg O O Ce O Mg O O O Ce O Mg", "tags": "00010111010101100110000000010110111000000010110111001100010111111011110112222121121122112121222212112222122121122112121222111122211211121111121211111111111111111111", "positions_angstrom": [[1.98, 3.914, 7.999], [7.871, 2.614, 8.117], [5.545, 5.747, 6.621], [4.363, 8.133, 10.12], [4.013, 0.08, 6.041], [4.468, 0.357, 12.224], [3.884, 6.882, 12.306], [3.385, 4.211, 9.553], [9.98, 6.447, 5.24], [6.912, 9.068, 10.266], [4.756, 4.007, 8.389], [6.01, 0.371, 12.666], [0.583, 4.335, 8.729], [8.642, 0.036, 13.091], [3.389, 8.14, 11.441], [0.914, 9.46, 8.979], [7.845, 2.907, 6.502], [3.165, 2.691, 10.046], [0.394, 8.618, 10.319], [8.814, 4.104, 5.981], [8.344, 1.584, 5.667], [6.611, 7.559, 8.298], [1.002, 4.284, 5.586], [5.262, 9.753, 6.657], [1.362, 9.98, 6.465], [8.335, 0.04, 6.189], [10.143, 5.045, 6.08], [10.132, 9.953, 12.766], [5.351, 8.254, 6.034], [1.586, 4.608, 14.489], [10.092, 9.809, 11.151], [2.798, 0.661, 8.293], [10.079, 3.012, 12.194], [0.377, 7.679, 14.528], [6.414, 6.379, 11.279], [9.176, 7.733, 5.878], [5.084, 4.227, 6.819], [10.095, 8.07, 7.175], [2.203, 3.553, 6.411], [0.196, 9.522, 7.53], [6.27, 3.27, 6.251], [4.989, 9.603, 8.244], [5.81, 4.658, 14.702], [9.394, 0.018, 7.444], [9.807, 7.472, 10.113], [3.063, 1.077, 9.818], [2.123, 1.965, 6.106], [5.044, 5.799, 11.846], [1.632, 8.527, 15.092], [10.352, 8.382, 13.181], [6.756, 10.362, 6.528], [8.835, 9.25, 5.26], [3.666, 9.421, 12.458], [8.781, 6.107, 17.5], [10.26, 2.956, 8.902], [2.582, 0.539, 6.694], [6.294, 7.138, 6.751], [1.825, 8.166, 11.018], [7.734, 7.048, 6.07], [5.256, 4.921, 13.213], [8.412, 1.663, 10.593], [8.559, 2.97, 11.761], [2.627, 4.407, 15.73], [4.224, 4.957, 10.688], [1.808, 0.78, 10.761], [10.331, 5.324, 7.682], [4.415, 0.541, 10.57], [1.637, 4.813, 9.952], [8.725, 2.785, 9.425], [9.537, 7.632, 15.472], [3.7, 4.014, 6.003], [5.695, 8.61, 9.323], [0.967, 6.273, 17.304], [1.875, 7.302, 22.1], [5.373, 0.619, 23.627], [0.125, 0.933, 21.801], [5.372, 3.426, 23.565], [5.497, 2.237, 19.979], [8.876, 2.052, 22.094], [7.26, 3.388, 19.607], [6.694, 8.009, 17.563], [1.873, 0.62, 23.622], [3.65, 8.34, 19.443], [0.178, 8.79, 17.736], [5.376, 8.679, 23.573], [5.376, 7.303, 22.104], [5.369, 9.81, 19.132], [1.932, 1.457, 15.597], [3.626, 9.968, 23.199], [1.774, 7.716, 19.868], [0.127, 9.97, 23.197], [3.133, 2.899, 17.851], [3.624, 0.934, 21.807], [8.875, 5.867, 23.624], [5.37, 5.866, 23.627], [7.129, 8.711, 21.622], [5.554, 6.233, 17.701], [0.125, 6.186, 21.805], [8.774, 9.134, 16.692], [9.565, 0.146, 15.774], [1.873, 5.866, 23.62], [3.624, 6.186, 21.804], [1.871, 3.426, 23.56], [7.124, 6.187, 21.812], [3.698, 6.015, 18.38], [3.618, 3.456, 21.61], [0.122, 4.715, 23.189], [6.405, 4.626, 18.365], [0.124, 8.706, 21.619], [8.848, 7.473, 19.973], [10.111, 6.18, 18.981], [3.621, 4.716, 23.191], [5.374, 2.052, 22.098], [8.786, 2.05, 19.957], [3.808, 8.378, 17.379], [7.126, 9.969, 23.203], [8.474, 9.816, 18.615], [1.874, 2.051, 22.091], [5.221, 9.812, 16.942], [1.878, 8.677, 23.568], [8.873, 3.428, 23.563], [0.12, 3.457, 21.606], [10.577, 3.013, 19.383], [10.56, 1.889, 16.206], [2.269, 4.806, 17.767], [6.999, 10.072, 15.978], [7.123, 3.46, 21.612], [7.125, 0.937, 21.813], [8.876, 8.678, 23.576], [1.147, 4.793, 19.452], [0.152, 3.619, 17.41], [7.123, 4.717, 23.196], [7.077, 8.705, 19.493], [3.72, 1.514, 19.253], [4.802, 1.203, 17.511], [8.88, 0.62, 23.624], [3.787, 2.122, 15.975], [1.828, 2.039, 20.027], [5.459, 7.331, 19.912], [0.173, 1.206, 18.166], [9.019, 4.522, 19.554], [3.633, 8.71, 21.617], [0.806, 0.393, 13.334], [8.876, 7.306, 22.105], [5.242, 5.679, 15.858], [8.379, 4.02, 10.459], [1.858, 7.992, 16.931], [7.41, 1.316, 14.549], [2.269, 4.169, 13.12], [5.423, 3.093, 15.143], [0.392, 9.93, 19.427], [7.503, 2.782, 12.909], [2.464, 10.279, 14.334], [0.328, 3.602, 14.818], [0.774, 6.068, 14.398], [9.231, 5.036, 15.804], [3.513, 1.376, 13.064], [7.527, -0.0, 11.413], [7.421, 4.938, 14.775], [2.711, 10.188, 19.177], [4.2, 0.12, 15.402], [1.617, 2.341, 12.219], [8.604, 2.599, 15.776], [7.907, 7.221, 10.394]]}, "run_times": ["melt and quench of 2 cells with the learned potential PET-MAD, 64 runs (164 atoms): 2,116 to 5,305 s each on 4 vCPUs (AMD EPYC, Intel Xeon).", "r²SCAN relaxation, 128 runs (164 atoms): 418 to 20,547 s each on 16 vCPUs (AMD EPYC, Intel Xeon).", "HSE06 single point, 4 runs (164 atoms): 503 to 865 s each on 16 vCPUs (AMD EPYC, Intel Xeon)."]}